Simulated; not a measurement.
{"formula": "KLi2MnBr6", "space_group": "P-1", "property": "band gap", "method": {"name": "HSE06, without phonons or spin–orbit coupling", "program": "dft", "known_error": "We have no test on such magnets, and in our tests on 44 magnetic insulators of 3d metals HSE06 missed the measured gap by 0.7 eV on average."}, "notes": ["Whether the gap is direct is judged in the zone of the magnetic cell, which is twice as large as the crystal's primitive cell and folds its bands.", "HSE06 can hold up moments and open a false gap in a compound that is really a metal, as many with one d electron or a mixed valence are.", "The remaining notes are on the crystal's structure and ground state.", "r²SCAN+U+rVV10 can choose the wrong magnetic order, or give one to a crystal that really has none."], "caution": "The crystal's structure or ground state is in some doubt; see the notes after the results.", "values": {"band_gap_eV": 1.31, "gap_type": "indirect, but nearly direct", "least_direct_gap_eV": 1.32, "sizes_of_the_largest_moments_within_atomic_spheres_μB": {"Mn": 3.98}}, "structure": {"cell": {"a": 6.522, "b": 6.56, "c": 8.433, "alpha": 69.91, "beta": 66.49, "gamma": 63.19}, "sites": [["K", "1a", 0, 0, 0], ["Li", "2i", 0.1501, 0.1677, 0.4902], ["Mn", "1h", 0.5, 0.5, 0.5], ["Br", "2i", 0.1143, 0.4448, 0.6946], ["Br", "2i", 0.2515, 0.8873, 0.2948], ["Br", "2i", 0.4466, 0.7501, 0.6897]], "relaxed_in": "r²SCAN+U+rVV10 (U = 1.7 eV on Mn)", "starting_structure": "a calculated one from the Alexandria database"}, "ground_state": {"method": "r²SCAN+U+rVV10", "program": "dft", "energy_above_hull_meV_per_atom": 61, "band_gap_eV": 0.51, "magnetic_order": "antiferromagnetic", "kind_of_order_is_decided_in_this_method": false}, "notes_on_the_results": {"notes": ["The remaining notes are on the crystal's structure and ground state.", "The magnetic order is undecided, since the lowest states are too close to rank with confidence.", "The gap depends on the order: in r²SCAN+U+rVV10 and on the same k-points, another state, with a net moment of 4.0 μB per formula unit, has a gap that is 0.13 eV narrower."]}, "run_times": {"this_property": ["HSE06 single point with band energies (20 atoms, 18 k-points, bands at 6 k-points, spin-polarised): 2.1 min on 32 vCPUs (Intel Xeon)."]}}